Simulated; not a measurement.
{"formula": "Zr5Au3", "space_group": "P4/mmm", "property": "orbital make-up of the electronic states", "method": {"name": "r²SCAN, with Löwdin's projections of the states", "program": "our DFT code", "known_error": "In our tests on 61 crystals, our DFT code and VASP agreed within 0.05 eV on a centre and 1 point on a share nine times in ten, but another choice of orbitals often changes a share by 10 to 60% of itself, and typically moves a centre by 0.1 eV, or by 0.3 for an early metal's d and 0.7 for a metal's p."}, "notes": ["Our DFT code projects the states on free atoms' orbitals, made orthogonal by Löwdin's method, and our own script averages over energy, so counts and shares are approximate.", "A shell's centre is the mean energy of the middle 80% of its filled states, over all its element's atoms, and its marks are the means around their 10% and 90% points. Its count includes its share of the bonds, so a formally empty shell has one too.", "Energies are from the Fermi level, and states are counted down to −12 eV, or −17 for Zr 4d. A shell may have gaps between its marks, so its centre is a mean and needn't be a level. Weight in a distant band can pull a mark far out, and the centre too.", "Densities of states are of both spins, and are converged to about 5%, except beside narrow peaks and in dips. Those at the Fermi level are averaged over about 0.1 eV, so beside a steep edge they take in its tail.", "The rest of the states lies in shells that aren't named, such as most elements' outer s, or in no orbital, as between the atoms. Most metals' empty p shells aren't projected on, so their neighbours' counts and shares take in part of that weight.", "These states are calculated without spin–orbit coupling, which would split Au 5d.", "The remaining notes are on the crystal's structure and ground state.", "r²SCAN can give a metal moments that are too large, or that the real one lacks, and can choose the wrong order."], "caution": "The crystal's structure or ground state is in some doubt; see the notes after the results.", "values": {"filled_shells": {"Zr 4d": {"electrons_per_atom": 3.1, "centre_eV": -1.8, "lower_mark_eV": -5.4, "upper_mark_eV": -0.4}, "Au 5d": {"electrons_per_atom": 9.5, "centre_eV": -5.29, "lower_mark_eV": -6.0, "upper_mark_eV": -4.0}}, "states_at_the_fermi_level_per_eV_per_atom": 0.6, "mean_states_per_eV_per_atom_in_ranges_from_the_fermi_level": {"−1.5 to 0 eV": 0.94, "−0.3 to 0 eV": 0.61, "0 to 0.3 eV": 0.61, "0 to 1.5 eV": 1.0}, "shares_at_the_fermi_level_percent": {"Zr 4d": 65, "Au 5d": 6, "the rest": 29}, "states_at_the_fermi_level_per_eV_per_atom_of_its_element": {"Zr 4d": 0.63, "Au 5d": 0.088}}, "structure": {"cell": {"a": 3.314, "c": 15.17}, "sites": [["Zr", "1a", 0, 0, 0], ["Zr", "2g", 0, 0, 0.241], ["Zr", "2h", 0.5, 0.5, 0.3778], ["Au", "1b", 0, 0, 0.5], ["Au", "2h", 0.5, 0.5, 0.1263]], "relaxed_in": "r²SCAN", "starting_structure": "a calculated one from the Alexandria database"}, "ground_state": {"method": "r²SCAN", "program": "our DFT code", "energy_above_hull_meV_per_atom": 24, "magnetic_order": "antiferromagnetic", "kind_of_order_is_decided_in_this_method": false}, "notes_on_the_results": {"notes": ["Within 1.5 eV of the Fermi level the density of states, per eV and atom and averaged over about 0.1 eV, is highest (1.46) at +1.45 eV. Within 1.5 eV of the Fermi level it is lowest (0.58) at +0.05 eV.", "The remaining notes are on the crystal's structure and ground state.", "The magnetic order is undecided, since the lowest states are too close to rank with confidence.", "In its magnetic order, a distortion shifts atoms by up to 0.06 Å, which is averaged out in the structure that is given.", "The moments vanish in a run with spin–orbit coupling, so the magnetic order that is given may exist only without it."]}, "run_times": {"this_property": ["Our DFT code, r²SCAN single point with density of states (32 atoms, 96 k-points, 490-point k-mesh for the density of states, spin-polarised): 11 min on 16 vCPUs (AMD EPYC)."]}}